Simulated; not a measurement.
{"formula": "Hf2Rh2BiSb", "space_group": "Pm", "property": "refractive index and optical absorption", "method": {"name": "r²SCAN by independent particles, moved to HSE06's gap, without excitons, local fields, phonons or spin–orbit coupling", "program": "dft", "known_error": "In our tests on 54 crystals with direct gaps over 1.2 eV, it missed the refractive index measured below the gap by 3% on average, while Abbe numbers were about a quarter too high, and absorption near the edge was often only half the measured."}, "notes": ["If p, d or f levels of Bi and Sb form a band edge, spin–orbit coupling mixes them, which can brighten a weak or forbidden transition, though not one that parity forbids.", "The onsets share the error of HSE06's gap. In our tests on 13 compounds of Ru, Rh or Os without moments, to which it gave under 2.3 eV, HSE06's gap was always wider than the measured one, by 0.35 eV on average."], "caution": "Some of these results are doubtful; see the notes after them.", "structure": {"cell": {"a": 10.949, "b": 4.468, "c": 10.958, "beta": 109.5}, "sites": [["Hf", "1a", 0, 0, 0], ["Hf", "1a", 0.2468, 0, 0.751], ["Hf", "1a", 0.4976, 0, 0.4944], ["Hf", "1a", 0.7496, 0, 0.2485], ["Hf", "1b", 0.1235, 0.5, 0.37], ["Hf", "1b", 0.3721, 0.5, 0.124], ["Hf", "1b", 0.6257, 0.5, 0.8756], ["Hf", "1b", 0.8727, 0.5, 0.6235], ["Rh", "1a", 0.2449, 0, 0.9994], ["Rh", "1a", 0.4989, 0, 0.749], ["Rh", "1a", 0.7439, 0, 0.4939], ["Rh", "1a", 1.0001, 0, 0.2451], ["Rh", "1b", 0.1222, 0.5, 0.6282], ["Rh", "1b", 0.3725, 0.5, 0.3676], ["Rh", "1b", 0.6284, 0.5, 0.1277], ["Rh", "1b", 0.8774, 0.5, 0.8776], ["Bi", "1a", 0.4984, 0, 0.9996], ["Bi", "1a", 0.7489, 0, 0.7482], ["Bi", "1a", 0.9984, 0, 0.4976], ["Bi", "1b", 0.3727, 0.5, 0.6222], ["Sb", "1a", 0.2485, 0, 0.2478], ["Sb", "1b", 0.1233, 0.5, 0.8747], ["Sb", "1b", 0.6232, 0.5, 0.3725], ["Sb", "1b", 0.8745, 0.5, 0.1239]], "relaxed_in": "r²SCAN", "starting_structure": "a calculated one from the Open Quantum Materials Database"}, "values": {"refractive_index_at_long_wavelengths": 3.94, "electronic_permittivity": 15.5, "refractive_index_at_589_nm": 4.71, "refractive_index_at_589_nm_by_polarisation": {"along a": 4.7, "along b": 4.71, "perpendicular to the ab plane": 4.73}, "birefringence_at_long_wavelengths": 0.002, "birefringence_at_589_nm": 0.03, "abbe_number": null, "onset_of_direct_absorption_at_1_per_μm_eV": 1.41, "onset_above_band_gap_eV": 0.06, "onset_of_direct_absorption_at_10_per_μm_eV": 2.02, "direct_absorption_at_589_nm_per_μm": 11, "efficiency_of_an_ideal_solar_cell_0.5_μm_thick_by_direct_absorption_percent": 31.5}, "ground_state": {"method": "r²SCAN", "program": "dft", "energy_above_hull_meV_per_atom": 1, "magnetic_order": "none"}, "notes_on_the_results": {"notes": ["Every transition is moved up by 0.20 eV, which makes the least direct gap 1.35 eV, as in HSE06. That is also its band gap.", "The transition across r²SCAN's least direct gap, at Γ, is weak: its Kane energy 2|p|²/m is 0.06 eV, as a mean over polarisations. That is summed over the 3 transitions within about 0.03 eV of the lowest. The first transition at that point whose mean Kane energy is 1 eV or more lies 0.04 eV higher.", "The polarisations' onsets lie close together: their spread, from where one reaches 1 per μm to where all do, is 0.01 eV.", "Up to 8 eV, the mean ε₂, smoothed by 0.1 eV, has peaks of 28 at 3.0 eV, 25 at 3.6 eV and 18 at 5.0 eV.", "Light of 589 nm lies above the direct gap, so the index there is the real part of a complex one, which we haven't tested and which can change fast with the wavelength. The mean index rises by 0.8183 from 656 to 486 nm, for an Abbe number of 4.5, which doesn't count, since the crystal absorbs at or near those wavelengths.", "Sunlight (AM1.5G) offers 34.8 mA/cm² above the band gap of 1.35 eV, of which a film 500 nm thick on a mirror, with no reflection at its front, absorbs 32.6. With only the radiative loss of a perfect absorber with that gap, a film's efficiency would be 31.5%.", "Spin–orbit coupling, which is left out, narrows the least direct gap by 0.06 eV, and may move the onsets by as much.", "The remaining notes are on the crystal's structure and ground state.", "Without spin–orbit coupling, a narrow gap in r²SCAN of a compound of Sb, Te, Hg or Tl can be too wide as well as too narrow."]}, "run_times": {"this_property": ["HSE06 single point with band energies (24 atoms, 48 k-points, bands at 5 k-points): 2.4 min on 32 vCPUs (AMD EPYC).", "r²SCAN single point with independent-particle optics (24 atoms, 40 k-points, 20-point k-mesh for the optics, 408 bands, k·p interpolation between the k-points): 7.5 min on 4 vCPUs (AMD EPYC).", "r²SCAN single point with independent-particle optics (24 atoms, 40 k-points, 1 k-point for the optics, 114 empty bands): 60 s on 16 vCPUs (AMD EPYC).", "Together these used 2.1 vCPU-hours."]}}